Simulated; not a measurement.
{"fragment": "Mo(CH2CHCHCH2)3", "formula": "MoC12H18", "covered_by": "O*, 20 in the cell, or 11.4 a nm²", "face": "Mo(110)", "about": "Part of a network of reactions for the thermal atomic layer deposition of Mo on itself. The slab was cut from the crystal at rev-vdW-DF2's lattice (a = 3.149 Å), and is 6.7 Å thick, with its lowest 50% of atoms held. In rev-vdW-DF2's tests of this slab with Cl, CO and an adatom, a finer k-mesh than the energies' moved an energy of adsorption by up to 0.03 eV (1.5%), a wider cell (where the site was the same) by 0.02 eV (0.8%), and more held layers by 0.02 eV (0.9%), where the percentages are of those energies' mean size. ", "method": "Plane-wave PAW DFT in our DFT code. rev-vdW-DF2 made the structures and vibrations, from starts that learned potentials proposed, and r²SCAN+rVV10, optB88-vdW and RPBE are single points on those structures. optB88-vdW is close kin to rev-vdW-DF2, so their agreement shows little. RPBE has no dispersion, so it binds large fragments too weakly, to the slab and to each other. A star marks what is adsorbed. Energies are electronic, with no zero-point energy unless they say so. PET-MAD ran with D3 dispersion. The slab is Mo100, with its lowest 50 atoms held, in a cell of 1.75 nm² by 27.5 Å, with a dipole correction. Its k-mesh is 2×2 shifted for structures and 3×3 for energies, which are extrapolated from a Gaussian smearing of 0.2 eV. Each energy had a search for lower electronic states. rev-vdW-DF2's also tested for a magnet, and the other methods have spin only where it found one. In a bond or a structure the slab's atoms are marked (s) and the layer's (l), and z is from the slab's highest atom under the layer alone. Atoms count as bonded within 1.22 times the sum of their covalent radii plus 0.1 Å, and hollows of different stacking aren't told apart. Wavenumbers are with the slab held still, so by the reduced mass the stretch of a bond to one of its atoms is too low, by up to about half where that atom is much the lighter. The layer is held still too, so the stretch of a heavy atom's bond to one of its light atoms can be several times too low. The layer's copies are spectators, and whatever the equation names is added to them. Every structure has that same count, which stay whole on the slab but are arranged anew, and its energy is taken against the layer alone, as its own search arranged it, which needn't be the lowest way. What is added can squeeze the spectators into the rest of a small cell, which can cost more than on a wide face at this coverage. Only a metal atom that is added, bare or in a complex, may bond to spectators, and not if one of its ligands is their like. Any other bond to one counts as another species, and so as another step. Whether such a layer would form, or last at a process's temperature, isn't tested here.", "the_layer_alone_in_rev-vdW-DF2": {"copies_by_their_bonds": {"O to 3 Mo": 16, "O to 4 Mo": 4}}, "known_errors": ["Against 9 binding energies of H, O and small molecules on Ru, Rh and Ir, derived from measurements, the mean absolute error was 0.33 eV (29% of the mean size) in rev-vdW-DF2, 0.49 (43%) in r²SCAN+rVV10, 0.33 (29%) in optB88-vdW and 0.29 (25%) in RPBE. In rev-vdW-DF2, all of them were too strong. RPBE's error is mostly that of NH₃ and two alkanes, which it binds too weakly or not at all. In rev-vdW-DF2, 7 differences between them of over 0.2 eV (0.61 on average) were 25% off, and 100% had the right sign. So rev-vdW-DF2 missed our pass mark (0.2 eV and 25%, with differences under 50% off and 85% right in sign). Trends between faces are barely tested. No measured case had a halogen, a precursor or a large ligand, or was on Mo or a compound.", "In all 26 whole reactions that were checked against tabulated enthalpies (of metal halides, carbonyls and RuO₄), all four methods put the way from the gaseous precursor to the film too far uphill, by a mean 1.6 to 1.9 eV a molecule (47% to 57% of the mean size). Their spread doesn't show this error, and how it's shared among the steps is unknown.", "That check is of clean faces. Among spectators only two values were checked, water's binding among O on Ru and CO's barrier to burning among O on Rh (with 0.44 of a layer, against the measured 0.5), and the mean absolute error was 0.18 eV (20% of the mean size) in rev-vdW-DF2, 0.33 (37%) in r²SCAN+rVV10, 0.18 (21%) in optB88-vdW and 0.27 (30%) in RPBE. These are too few for a pass.", "A lower arrangement may exist. A fragment that is no step's reactant has seldom had such a start.", "Of 161 random states and tops on covered faces, a search twice as long from another seed found one lower by over 0.1 eV for 29 (18%), by 1.12 eV at most, and only a higher one for 25. It found one for 1 of the 2 that had none.", "In 14 random cases with no spin in the narrower cells, VASP's r²SCAN+rVV10 gave the saddles' heights over their two ends within 0.008 eV of this program's on average (1.0% of their mean size), and 0.04 eV at worst."], "search": "The learned potential PET-MAD relaxed 56 starts, and then 32 changes to the lowest. The starts brought the free molecule down onto the layer or into a hole in it, or took its poses from the clean face, so a lower form may lie behind a barrier. One more had DFT's state on the clean face, held while the spectators settled. Some were set aside, as one of the slab's atoms left its site (3 starts); two spectators came within bonding distance (3 starts). Another learned potential relaxed the lowest again. DFT relaxed 6 of the proposed structures.", "reaction": "Mo(CH2CHCHCH2)3(g) → Mo(CH2CHCHCH2)3*", "its_energy_eV": {"covered": {"rev-vdW-DF2": -2.02, "r²SCAN+rVV10": -2.47, "optB88-vdW": -2.07, "RPBE": -0.15, "range": "2.32 eV, 138% of their mean size (0.45 eV without RPBE)", "signs": "agree"}, "clean": {"rev-vdW-DF2": -6.94, "r²SCAN+rVV10": -7.72, "optB88-vdW": -6.38, "RPBE": -3.65}}, "rise_from_the_clean_face_eV": {"rev-vdW-DF2": 4.92, "r²SCAN+rVV10": 5.26, "optB88-vdW": 4.3, "RPBE": 3.49, "range": "1.77 eV, 39% of their mean size (0.96 eV without RPBE)", "signs": "agree"}, "in_rev-vdW-DF2": {"bonded": "C to 2 Mo (×3); C to 1 Mo", "bonded_on_the_clean_face": "Mo to 4 Mo; C to 3 Mo (×5); H to 1 Mo (×6); C to 1 Mo (×5); C to 2 Mo", "bonds_to_the_slab_Å": {"C22–Mo(s)": [2.43, 2.47], "C25–Mo(s)": [2.44], "C27–Mo(s)": [2.42, 2.46], "C29–Mo(s)": [2.29, 2.52]}, "own_bonds_Å": {"Mo1–C2": 2.23, "Mo1–C5": 2.35, "C2–C5": 1.42, "Mo1–C7": 2.36, "C5–C7": 1.41, "Mo1–C9": 2.23, "C7–C9": 1.42, "Mo1–C12": 2.23, "Mo1–C15": 2.34, "C12–C15": 1.42, "Mo1–C17": 2.34, "C15–C17": 1.41, "Mo1–C19": 2.23, "C17–C19": 1.42, "Mo1–C22": 2.36, "Mo1–C25": 2.2, "C22–C25": 1.5, "C25–C27": 1.49, "C27–C29": 1.47}, "bader_charge_e": -0.12, "bader_charges_e": {"Mo1": 1.42, "C2": -0.19, "C5": -0.11, "C7": -0.09, "C9": -0.21, "C12": -0.19, "C15": -0.1, "C17": -0.09, "C19": -0.21, "C22": -0.46, "C25": -0.27, "C27": -0.24, "C29": -0.31}, "work_function_eV": {"the_layer_alone": 6.07, "with_it": 4.44}, "wavenumbers_cm-1": "34 37 45 71 89 108 109 171 186 214 218 229 255 296 310 329 336 354 372 393 397 422 443 456 474 487 491 528 608 623 671 687 693 702 734 743 845 854 875 887 893 904 912 924 926 932 938 958 976 990 1001 1016 1039 1047 1050 1053 1061 1100 1147 1165 1173 1217 1221 1235 1300 1327 1367 1371 1378 1433 1442 1457 1465 1478 1483 2884 2889 2938 2979 2987 2991 2994 3043 3044 3049 3053 3054 3066 3080 3095 3099 3104 3110", "to_the_nearest_spectators_Å": ["H24–O(l) 2.31", "H6–O(l) 2.32", "H31–O(l) 2.36"], "structure_Å": "Mo1 0.00 0.00 4.26; C2 -0.77 -2.03 4.79; H3 -1.62 -2.48 4.28; H4 -0.91 -1.93 5.88; C5 0.53 -2.29 4.27; H6 0.65 -2.90 3.37; C7 1.66 -1.60 4.76; H8 2.60 -1.72 4.22; C9 1.53 -0.61 5.76; H10 0.85 -0.78 6.61; H11 2.40 -0.01 6.02; C12 -2.16 0.41 4.63; H13 -2.96 -0.18 4.17; H14 -2.18 0.41 5.73; C15 -1.72 1.56 3.92; H16 -2.17 1.81 2.95; C17 -0.57 2.27 4.32; H18 -0.17 3.02 3.63; C19 0.17 1.87 5.46; H20 1.12 2.36 5.66; H21 -0.37 1.56 6.37; C22 -0.28 -0.38 1.95; H23 -0.23 -1.45 2.14; H24 -1.27 0.09 2.11; C25 0.91 0.47 2.32; H26 0.73 1.55 2.22; C27 2.32 0.09 2.00; H28 2.66 -0.87 2.40; C29 3.29 1.19 1.97; H30 4.24 1.05 2.50; H31 2.84 2.17 2.22; Mo(s) -1.69 -0.02 -0.05; Mo(s) 0.99 0.03 -0.08; Mo(s) 3.63 0.13 -0.03; Mo(s) 2.93 2.64 -0.06; O(l) -3.09 -0.93 1.15; O(l) 0.42 -3.46 1.13; O(l) 3.29 4.23 1.16"}, "notes": ["Mo(CH2CHCHCH2)3* is bound differently on the clean face (Mo to 4 Mo; C to 3 Mo (×5); H to 1 Mo (×6); C to 1 Mo (×5); C to 2 Mo), so the two faces' values are of unlike states."], "doubts": ["Some of these results are doubtful; see the notes after them."], "notes_on_the_results": {"doubts": ["In rev-vdW-DF2 1 of 7 starts of Mo(CH2CHCHCH2)3* on the clean face didn't stay as they were. The lowest of those became Mo(CH2CHCHCH2)2(CH2CHCHCH)* + H*, 3.44 eV above the given state, which may be short-lived."]}, "run_times": ["a search for a fragment's layers with the learned potential PET-MAD (137 atoms): 3,365 s on 16 vCPUs (AMD EPYC).", "anneals by molecular dynamics, and relaxations with a learned potential, and not DFT (120 atoms): 127 s on one shared H100.", "relaxations with a learned potential, and not DFT, 2 runs (120 to 151 atoms): 2 s each on one shared H100.", "rev-vdW-DF2 relaxation of a slab in our DFT code, 10 runs (120 to 151 atoms): 97 to 2,515 s each on 16 vCPUs (AMD EPYC).", "rev-vdW-DF2 single point on a slab in our DFT code, with a search for lower electronic states, 2 runs (120 atoms): 64 to 420 s each on 16 vCPUs (AMD EPYC).", "a search for a fragment's poses with the learned potential PET-MAD (131 atoms): 1,728 s on 16 vCPUs (Intel Xeon).", "a search for a fragment's poses among spectators with the learned potential PET-MAD (151 atoms): 982 s on 16 vCPUs (Intel Xeon).", "a search for spectators' places around a held fragment with the learned potential PET-MAD (151 atoms): 255 s on 16 vCPUs (AMD EPYC).", "a run of our DFT code that needed more memory, 3 runs (120 to 151 atoms): 235 to 291 s each on 16 vCPUs (AMD EPYC).", "rev-vdW-DF2 single point on a slab in our DFT code, with a search for lower electronic states, 3 runs (120 to 151 atoms): 310 to 1,044 s each on 32 vCPUs (AMD EPYC, Intel Xeon).", "r²SCAN+rVV10 single point on a slab in our DFT code, with a search for lower electronic states, 2 runs (120 to 151 atoms): 423 to 784 s each on 16 vCPUs (AMD EPYC, Intel Xeon).", "optB88-vdW single point on a slab in our DFT code, with a search for lower electronic states, 2 runs (120 to 151 atoms): 142 to 384 s each on 16 vCPUs (AMD EPYC, Intel Xeon).", "RPBE single point on a slab in our DFT code, with a search for lower electronic states, 2 runs (120 to 151 atoms): 109 to 119 s each on 16 vCPUs (AMD EPYC).", "rev-vdW-DF2 force constants of an adsorbate by finite differences in our DFT code, 6 runs (151 atoms): 1,208 to 2,535 s each on 16 vCPUs (AMD EPYC, Intel Xeon)."]}